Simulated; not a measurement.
{"formula": "As3Se2", "space_group": "R-3m", "property": "relaxed structure and formation energy", "method": {"name": "r²SCAN+rVV10", "program": "dft", "known_error": "On layered crystals in our tests, it missed measured formation enthalpies by 0.08 eV per atom and volumes by 1.9% on average. Its competing phases and elements may have used any of our builds. Put on one zero, their energies agreed within 0.13 meV per atom in nine of ten, but about one magnetic run in fifty ended in another state."}, "notes": ["A learned potential took the relaxation's first steps, and DFT finished it. No distortion of lower symmetry was looked for, except any that an order of spins or orbitals brings, so the crystal may be unstable against one.", "The hull is built from a list of measured and predicted phases of these elements, in the same method. Most of those were relaxed by a learned potential and then loosely by DFT, which in a few left the potential's cell as it was.", "The states at the Fermi level are averaged over about 0.1 eV.", "A label such as As1 counts that element's sites, in the structure's order.", "The formation energy is relative to grey As and trigonal Se.", "Our list of phases has no other structure of this formula, so none was compared."], "structure": {"cell": {"a": 3.667, "c": 28.909}, "sites": [["As", "3a", 0, 0, 0], ["As", "6c", 0, 0, 0.1896], ["Se", "6c", 0, 0, 0.3881]], "relaxed_in": "r²SCAN+rVV10", "before_relaxation": {"source": "a calculated one from the Alexandria database", "space_group": "R-3m", "cell": {"a": 3.781, "c": 27.013}, "sites": [["As", "3a", 0, 0, 0], ["As", "6c", 0, 0, 0.1914], ["Se", "6c", 0, 0, 0.3926]]}}, "values": {"formation_energy_eV_per_atom": -0.021, "energy_above_hull_meV_per_atom": 70, "cohesive_energy_eV_per_atom": 2.94, "band_gap_eV": 0.0, "states_at_fermi_level_per_eV_per_atom": 0.41, "unenhanced_sommerfeld_coefficient_mJ_per_K2_per_mol_of_atoms": 0.96, "density_g_per_cm3": 5.66, "volume_Å3_per_atom": 22.45, "magnetic_order": "none", "dimensions_of_bonding": 2, "is_polar": false, "nearest_neighbours_Å": {"As–As": 2.5, "As–Se": 2.64}, "neighbours": {"As1": "6 Se at 2.64 Å [AsSe₆ octahedron]", "As2": "3 As at 2.50 Å", "Se": "3 As at 2.64 Å"}, "lowest_mixture_of_other_formulas": [{"formula": "As2Se3", "space_group": "P2_1/c", "share_of_atoms": 0.667, "formation_energy_eV_per_atom": -0.137, "structure_is_from": "the Materials Project"}, {"formula": "As", "share_of_atoms": 0.333}], "energy_above_that_mixture_meV_per_atom": 70}, "measured": ["Measured on As3Se2 (amorphous): optical gap 1.85 eV (film, unimplanted, optical absorption)."], "notes_on_the_results": {"notes": ["Through its 6 Se, As1 shares edges with 6 As.", "The strongest bonds, judged by their lengths, form layers, and the shortest contact between those is As–Se at 3.33 Å.", "No moments survive from a start with parallel spins."]}, "run_times": {"relaxation_and_ground_state": ["The learned potential PET-MAD, first guess at the structure, which DFT may not use (5 atoms): 13 s on 4 vCPUs (AMD EPYC).", "r²SCAN+rVV10 single point, 3 runs (5 atoms): from 8 s (100 k-points, spin-polarised) to 9 s (432 k-points, spin-polarised, light settings) on 4 vCPUs (AMD EPYC), summing to 25 s.", "r²SCAN+rVV10 relaxation, 3 runs (5 atoms): from 6 s (432 k-points, 2 steps) to 11 s (784 k-points, 6 steps) on 16 vCPUs (AMD EPYC), summing to 28 s.", "r²SCAN+rVV10 single point with band energies (5 atoms, 432 k-points, bands at 208 k-points): 17 s on 4 vCPUs (AMD EPYC).", "Together these used 11 vCPU-minutes."]}}